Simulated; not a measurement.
{"series": "Crystals of Gd with 1 ligand bound by 1 N, 2 ligands bound by 5 C", "what_changes": "the ligands, or the crystal's form", "about": "These values are gathered from the members' own records, and the series may have further members that aren't given here. A pair of members is compared in the methods that have both. The methods disagree on it if two put it in opposite orders, each by more than any stated margin, and it's otherwise too close to tell if one is within that margin. Signs are counted likewise. A percentage is null where the mean size is within the margin. Agreement between methods doesn't show that they're right.", "quantities": [{"quantity": "the static energy of sublimation, in kJ/mol", "methods_and_checks": ["Plane-wave PAW DFT in VASP 6.6.1, at 520 eV, without spin–orbit coupling. rev-vdW-DF2 relaxed the crystal, with its cell and in its starting symmetry unless a mode at Γ proved clearly unstable, and the free molecule. r²SCAN-D4, r²SCAN+rVV10 and, in all but the dearest crystals, PBE0-D4 are single points on those structures. The compound is taken to stay this crystal and to evaporate whole: melting, other crystal forms, the loss of a ligand and decomposition weren't calculated, so a value doesn't show that it can be sublimed. In a check against measurements, rev-vdW-DF2 met our marks for enthalpies and temperatures, but missed our mark for changes between like compounds. They're mostly halides, carbonyls, cyclopentadienyls and β-diketonates, with no amide or alkoxide. Some vibrations, single points and gases' shapes were redone after its first scores. On 69 measured crystals the enthalpy's mean error was 13% in rev-vdW-DF2, 13% in r²SCAN-D4, 19% in r²SCAN+rVV10 and 11% in PBE0-D4, with biases of +8%, +3%, +17% and +3%. Part of that is the measurements', as two of one compound differ by 13% on average, in the 39 that have several. In rev-vdW-DF2 the change between 92 like pairs was off by 14 kJ/mol (81% of its mean size), with the right sign in 40 of the 53 changes of 10 kJ/mol or more. On 29, the kelvins at which a measured pressure is reached were off by 8%, 12%, 8% and 12%, in that order of methods, and the pressures by a mean 1.0, 1.6, 1.0 and 1.7 powers of ten. For the 16 metal-organics, hypothetical packings included, log10 of the calculated pressure over the measured one averaged +1.2, +1.9, +0.1 and +2.4, and 9 M(acac)3's entropies of sublimation were 12 to 20% too high, which r²SCAN+rVV10's high enthalpies offset. Hypothetical packings were off by 24% in 25 enthalpies and 15% in 6 temperatures, in rev-vdW-DF2. The worst temperature, ZrBr4's, was off by -44%."], "members": [{"member": "Gd(hmds)(C10H9)2 (hmds is C[Si](C)(C)[N-][Si](C)(C)C; C10H9 is Cc1cc2cccc[c-]2c1) in P2_1/c, COD 7003965", "rev-vdW-DF2": 148.9, "r²SCAN-D4": 132.0, "r²SCAN+rVV10": 151.9, "PBE0-D4": 129.5}, {"member": "Gd(hmds)(C5Me5)2 (hmds is C[Si](C)(C)[N-][Si](C)(C)C; C5Me5 is Cc1c(C)c(C)[c-](C)c1C) in P-3, hypothetical, packed as its analogue in COD 4103945", "rev-vdW-DF2": 148.1, "r²SCAN-D4": 128.1, "r²SCAN+rVV10": 152.3, "PBE0-D4": 121.5}], "agreement": {"margin": 2.0, "all methods": {"on_each_member's_sign": {"agree": 2, "disagree": 0}, "on_each_pair's_order": {"agree": 0, "disagree": 0, "too_close_to_tell": 1}}, "r²SCAN-D4 against rev-vdW-DF2": {"on_each_member's_sign": {"agree": 2, "disagree": 0}, "on_each_pair's_order": {"agree": 0, "disagree": 0, "too_close_to_tell": 1}, "mean_difference": -18.5, "mean_absolute_difference_as_percent_of_the_mean_size": 12.4, "mean_absolute_difference_in_changes_between_members_as_percent_of_their_mean_size": null}, "r²SCAN+rVV10 against rev-vdW-DF2": {"on_each_member's_sign": {"agree": 2, "disagree": 0}, "on_each_pair's_order": {"agree": 0, "disagree": 0, "too_close_to_tell": 1}, "mean_difference": 3.6, "mean_absolute_difference_as_percent_of_the_mean_size": 2.4, "mean_absolute_difference_in_changes_between_members_as_percent_of_their_mean_size": null}, "PBE0-D4 against rev-vdW-DF2": {"on_each_member's_sign": {"agree": 2, "disagree": 0}, "on_each_pair's_order": {"agree": 0, "disagree": 0, "too_close_to_tell": 1}, "mean_difference": -23.0, "mean_absolute_difference_as_percent_of_the_mean_size": 15.5, "mean_absolute_difference_in_changes_between_members_as_percent_of_their_mean_size": null}}}]}